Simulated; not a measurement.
{"formula": "Mg13Ag2", "space_group": "P-1", "property": "plasma frequency and Fermi velocity", "method": {"name": "r²SCAN", "program": "The DFT code and BoltzTraP2 26.3.1", "known_error": "In our tests on 28 metals, its plasma frequencies missed the measured ones by 13% in the median and were mostly too high, most of all in the magnets Fe and FeSn, at 1.7 and 2.6 times the measured."}, "notes": ["BoltzTraP2 interpolated the bands from 15292 irreducible k-points. The sums over the Fermi surface are at 300 K, without spin–orbit coupling. The plasma frequency is Drude's, unscreened. All electrons are taken to have one mean free path λ, which isn't calculated. Correlations that make electrons heavier are left out."], "values": {"plasma_frequency_eV": 6.23, "rms_fermi_velocity_1e5_m_per_s": 9.72, "resistivity_times_mean_free_path_1e-16_ohm_m2": 13.0, "lowest_plasma_frequency_eV": 5.81, "highest_plasma_frequency_eV": 6.54, "resistivity_times_mean_free_path_along_best_axis_1e-16_ohm_m2": 12.0, "resistivity_times_mean_free_path_along_worst_axis_1e-16_ohm_m2": 14.7}, "structure": {"cell": {"a": 6.016, "b": 7.494, "c": 7.886, "alpha": 65.85, "beta": 79.15, "gamma": 83.8}, "sites": [["Mg", "1a", 0, 0, 0], ["Mg", "2i", 0.1267, 0.4768, 0.7534], ["Mg", "2i", 0.1963, 0.2134, 0.174], ["Mg", "2i", 0.2538, 0.9386, 0.5806], ["Mg", "2i", 0.3211, 0.6654, 0.9801], ["Mg", "2i", 0.3623, 0.4121, 0.3955], ["Mg", "2i", 0.4849, 0.1387, 0.7925], ["Ag", "2i", 0.0621, 0.7635, 0.3799]], "relaxed_in": "r²SCAN", "starting_structure": "a calculated one from the Alexandria database"}, "ground_state": {"method": "r²SCAN", "program": "dft", "energy_above_hull_meV_per_atom": 36, "magnetic_order": "none"}, "notes_on_the_results": {"notes": ["The plasma frequency is 6.54 eV at 22° from [1−11], 6.32 at 16° from [10−1] and 5.81 at 24° from the normal to the ac plane, with a root mean square of 6.23. On their own k-mesh, these sums have 0.33 states per eV and atom at the Fermi level.", "The resistivity times λ is 12.0 × 10⁻¹⁶ Ω m² at 22° from [1−11], 12.8 at 17° from [10−1] and 14.7 at 24° from the normal to the ac plane, with a harmonic mean of 13.0."]}, "run_times": {"this_property": ["r²SCAN single point with band energies, 27 runs (15 atoms, 160 k-points): from 17 s (bands at 136 k-points) to 81 s (bands at 1,390 k-points) on 16 vCPUs (AMD EPYC), summing to 22 min.", "BoltzTraP2, band interpolation and Boltzmann transport, 4 runs (15 atoms, 9 bands): from 9 s (136 irreducible k-points) to 36 s (2,642 irreducible k-points) on 4 vCPUs (Intel Xeon), summing to 68 s.", "BoltzTraP2, band interpolation and Boltzmann transport, 2 runs (15 atoms, 9 bands): 2.2 min (7,487 irreducible k-points) and 10 min (15,292 irreducible k-points) on 32 vCPUs (Intel Xeon).", "Together these used 13 vCPU-hours."]}}